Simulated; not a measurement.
{"formula": "Ba2B2O5", "space_group": "Immm", "property": "spin–orbit splittings at the band edges", "method": {"name": "r²SCAN with spin–orbit coupling", "program": "dft", "known_error": "In our tests on 11 semiconductors with no atom heavier than tellurium, r²SCAN's split-off energies were typically 5% under the measured ones (in Carrier and Wei, arXiv:cond-mat/0403409), while its gaps are usually too narrow, and its spin splittings have had only one test against measurement (Sakano et al., arXiv:1205.3005)."}, "notes": ["The bands, and so the gap, were made self-consistent with spin–orbit coupling, with no atom moved.", "The crystal has an inversion, which with time reversal keeps every level twofold, so no band's spins are split.", "The remaining notes are on the crystal's structure and ground state.", "The gap in r²SCAN is typically 20 to 30% too narrow, by our tests."], "caution": "The crystal's structure or ground state is in some doubt; see the notes after the results.", "structure": {"cell": {"a": 4.106, "b": 5.787, "c": 13.573}, "sites": [["Ba", "4i", 0, 0, 0.331], ["B", "4i", 0, 0, 0.1021], ["O", "2a", 0, 0, 0], ["O", "8l", 0, 0.2058, 0.1522]], "relaxed_in": "r²SCAN", "starting_structure": "a calculated one from the Alexandria database"}, "values": {"r²SCAN_gap_without_the_coupling_eV": 3.47, "r²SCAN_gap_with_the_coupling_eV": 3.47, "valence_top_at": "Γ", "conduction_bottom_at": "Γ", "valence_spin_splitting_meV": 0, "valence_spin_splitting_coefficient_α_eV_Å": 0, "conduction_spin_splitting_meV": 0, "conduction_spin_splitting_coefficient_α_eV_Å": 0}, "ground_state": {"method": "r²SCAN", "program": "dft", "energy_above_hull_meV_per_atom": 87, "magnetic_order": "none"}, "notes_on_the_results": {"notes": ["Without the coupling, neither edge is a threefold level that lies clear of the other bands, so no split-off energy is given.", "The remaining notes are on the crystal's structure and ground state.", "Another structure of this formula, one from the Materials Project in space group P2_1/c, lies 83 meV per atom below the crystal."]}, "run_times": {"this_property": ["r²SCAN+SOC single point with band energies (9 atoms, 60 k-points, with a search for the band edges over many further k-points): 20 s on 16 vCPUs (Intel Xeon)."]}}